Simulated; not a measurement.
{"material": "amorphous HfSiO₄", "defect": "La in place of Hf", "method": "These results are calculated by density functional theory, in the hybrid HSE06 unless a key names another functional. The film is modelled by 6 periodic cells, with no surface, which were chosen from 8 for a low energy, a wide gap and few dangling bonds. First the learned potential PET-MAD-S 1.6 quenched them from the melt at about 70 K/ps, with springs to keep hot anions from pairing. r²SCAN then aged each by keeping whichever of over 100 local disturbances lowered it, and r²SCAN+rVV10 relaxed it to zero stress. Plain r²SCAN then relaxed its atoms once more. Each site is a random Hf atom of a cell. The film only relaxes about the defect, and isn't melted or annealed with it, so an impurity that was there during growth may be bonded otherwise. Our plane-wave PAW DFT code relaxed each charge at fixed volume and spin, first in r²SCAN (500 eV) from distorted starts and from the neighbouring charges' structures, and then in HSE06 (450 eV) from the best of those, at Γ. Spin–orbit coupling and zero-point motion are left out. Charged cells have Kumagai and Oba's correction, and vertical levels that of Gake et al., both in our own code, with the film's dielectric constants from perturbation theory in r²SCAN, at Γ in one to three of its cells.", "known_error": "In our tests, mostly on vacancies, H and main-group guests in oxides and nitrides, a site's thermodynamic level in HSE06 moved by 0.05 eV in VASP at the same structures (root mean square), by 0.2 in a cell four times as large, and by 0.2 with 60% more starts, which moved a mean of six sites by 0.1. Most hardly moved, and a few by 1 eV or more. Those starts moved HSE06's vertical levels by 0.4 eV, and formation energies in both HSE06 and r²SCAN by 0.2, apart from two sites in Si₃N₄. Where we compared them, HSE06's gaps of such cells lay from about 1.5 eV under measured ones (SiO₂ and AlN) to about 1 over (Nb₂O₅), so whether a level near an edge is in a real film's gap isn't settled.", "check_against_measurements": "In HSE06, eleven vertical levels in amorphous oxides were 0.9 eV from measured absorption, photoemission and detrapping energies (root mean square), which misses our bar of 0.6, though an absorption also has the attraction that these leave out. The error in a change was 1.2 eV, against 2.1 for predicting none. HSE06's thermodynamic levels in two silicate glasses failed against redox potentials in melts: under 80% of pairs were in order, and changes were worse than predicting none. A melt compensates each charge and these cells don't, and the errors follow the defect's charge, by about 1 eV for each unit.", "definitions": "A level is the Fermi level at which two relaxed charges are equal in energy, whatever barrier lies between them. A vertical level keeps the atoms of its first charge, and has no attraction between electron and hole. Each method's edges are its own highest filled and lowest empty levels of the same cell with nothing added. They can be tail states, and they and the film's own traps can lie on the miscoordinated atoms that a fast quench leaves. U is the level at which a charge gains an electron less that at which it loses one. It is given only at sites where every carrier is on or beside the defect, and the spin on the La changes in both steps with no bond between anions made or broken, so its mean needn't be the difference of the mean levels. A carrier counts as spread if under about half of it lies in a sphere of 15 atoms' volume. So small a cell can't hold a shallow, hydrogen-like state. A state with no unpaired electron is spin-restricted. Each method has its own state of each charge, which is the lowest that it found, except that one with a spread carrier has to be 0.7 eV lower to count, and one with a carrier trapped elsewhere 0.5 eV. Charges that weren't tried can be lower, as the film itself can trap further carriers. A bond is any contact within 0.45 Å of the covalent radii's sum that no third atom bridges at over 80°. Formation energies have the Fermi level at the method's own valence edge, and exchange atoms with double hcp La and hcp Hf. They leave out what the glass itself gained, where undoing the defect shows a gain. If the La held all the change, its formal valence would be the charge plus 4. An atom's spin or share is that in its Voronoi cell.", "charges_tried": ["0", "−1"], "site": "4 of 6", "place_angstrom": [7.97, 11.83, 8.65], "bonds_of_the_Hf_that_was_there_in_r2scan": "O at 2.02, O at 2.08, O at 2.12, O at 2.16, O at 2.19, O at 2.23, O at 2.31 Å", "the_host_cells_atoms_by_number_of_bonds_in_r2scan": {"Hf": {"5": 4, "6": 9, "7": 5}, "O": {"2": 37, "3": 33, "4": 2}, "Si": {"4": 18}}, "structure_before_relaxing_made_from_the_r2scan_host": {"lattice_angstrom": [[11.671, 0.136, -0.065], [0.136, 11.793, 0.113], [-0.066, 0.114, 11.023]], "positions_angstrom": {"Hf1": [11.41, 11.2, 8.56], "Hf2": [4.65, 9.94, 5.41], "Hf3": [6.62, 8.73, 2.95], "Hf4": [5.67, 0.86, 3.98], "Hf5": [9.27, 8.8, 1.05], "Hf6": [10.23, 3.2, 1.16], "Hf7": [3.83, 8.27, 1.97], "Hf8": [5.29, 6.45, 5.55], "Hf9": [5.61, 5.52, 9.22], "Hf10": [6.31, 8.98, 8.08], "Hf11": [10.28, 2.3, 8.36], "Hf12": [6.39, 11.01, 0.47], "Hf13": [8.24, 10.66, 5.15], "Hf14": [5.71, 2.35, 0.66], "Hf15": [9.15, 7.39, 5.7], "Hf16": [7.79, 4.68, 6.71], "Hf17": [9.25, 2.15, 4.93], "O18": [7.54, 10.64, 6.95], "O19": [0.67, 1.09, 8.43], "O20": [11.48, 3.58, 7.49], "O21": [1.17, 6.86, 9.68], "O22": [1.81, 2.32, 6.34], "O23": [0.93, 4.69, 5.54], "O24": [10.71, 7.82, 8.32], "O25": [3.38, 10.98, 4.02], "O26": [9.76, 3.53, 10.1], "O27": [8.96, 8.13, 10.3], "O28": [9.8, 1.26, 1.34], "O29": [9.29, 5.88, 3.7], "O30": [0.27, 10.84, 6.74], "O31": [4.72, 10.29, 7.57], "O32": [9.98, 5.2, 1.3], "O33": [6.14, 0.87, 2.03], "O34": [3.28, 0.73, 7.89], "O35": [2.2, 9.01, 2.75], "O36": [5.1, 0.8, 10.74], "O37": [0.75, 9.47, 9.25], "O38": [7.55, 3.04, 0.27], "O39": [1.28, 7.79, 7.23], "O40": [2.63, 3.85, 2.88], "O41": [7.49, 4.55, 8.91], "O42": [5.82, 8.44, 6.19], "O43": [0.48, 3.04, 1.47], "O44": [7.77, 3.82, 4.8], "O45": [8.24, 8.19, 7.69], "O46": [6.71, 10.28, 9.63], "O47": [8.19, 11.91, 10.83], "O48": [2.85, 3.02, 0.34], "O49": [10.01, 11.86, 4.85], "O50": [3.21, 7.4, 0.32], "O51": [4.95, 3.49, 9.88], "O52": [6.02, 0.78, 8.04], "O53": [11.15, 2.63, 5.03], "O54": [9.58, 10.19, 8.83], "O55": [1.72, 5.28, 0.78], "O56": [2.62, 9.2, 5.48], "O57": [9.0, 2.96, 6.75], "O58": [11.02, 7.04, 5.2], "O59": [4.76, 8.36, 3.94], "O60": [8.16, 2.05, 8.95], "O61": [5.77, 5.23, 7.15], "O62": [3.35, 5.34, 9.81], "O63": [4.64, 2.51, 4.15], "O64": [10.49, 0.72, 9.95], "O65": [5.55, 7.44, 8.97], "O66": [5.17, 9.63, 1.46], "O67": [9.67, 0.57, 7.51], "O68": [6.45, 5.68, 0.0], "O69": [5.45, 6.95, 2.13], "O70": [7.2, 4.95, 2.42], "O71": [1.85, 6.92, 4.72], "O72": [10.32, 10.45, 0.78], "O73": [4.59, 5.15, 4.21], "O74": [0.56, 10.4, 4.23], "O75": [7.75, 9.99, 1.79], "O76": [9.26, 3.27, 3.03], "O77": [0.17, 5.55, 3.18], "O78": [9.28, 5.81, 6.89], "O79": [6.27, 10.54, 4.17], "O80": [7.31, 6.32, 5.37], "O81": [7.77, 7.42, 1.72], "O82": [2.49, 3.04, 8.75], "O83": [10.49, 7.73, 2.14], "O84": [10.0, 9.55, 5.61], "O85": [8.04, 8.71, 4.37], "O86": [7.51, 0.94, 4.7], "O87": [4.97, 3.69, 1.9], "O88": [4.8, 0.22, 5.76], "O89": [3.67, 6.99, 6.59], "Si90": [9.37, 8.56, 8.81], "Si91": [6.72, 6.18, 1.47], "Si92": [3.33, 3.66, 9.94], "Si93": [0.61, 7.98, 8.66], "Si94": [10.43, 6.18, 2.49], "Si95": [9.82, 11.92, 0.34], "Si96": [11.12, 10.73, 5.34], "Si97": [4.7, 0.16, 7.4], "Si98": [4.22, 3.85, 3.33], "Si99": [2.11, 9.98, 4.02], "Si100": [0.49, 3.26, 6.1], "Si101": [2.05, 1.76, 7.84], "Si102": [0.53, 5.99, 4.7], "Si103": [2.3, 6.34, 10.68], "Si104": [8.12, 3.38, 9.85], "Si105": [1.89, 3.8, 1.45], "Si106": [8.33, 4.56, 3.47], "Si107": [2.34, 7.66, 6.06], "La108": [7.97, 11.83, 8.65]}}, "gap_in_hse06_ev": 5.93, "gap_in_r2scan_ev": 4.77, "levels": [{"charges": "0/−1", "above_valence_edge_in_hse06_ev": 1.14, "below_conduction_edge_in_hse06_ev": 4.79, "above_valence_edge_in_r2scan_ev": 0.52, "notes_on_hse06": ["Here a carrier lies mainly on the film's atoms beyond the defect's first neighbours at charge 0, in a trap that the film has anyway or that the defect made."]}], "states_in_hse06": [{"charge": "0", "unpaired_electrons": 1, "carriers": "some trapped elsewhere in the film", "lowest_of_the_charges_tried_at_fermi_levels": "below 1.14 eV", "formation_energy_in_r2scan_ev": 2.68, "bonds_of_the_added_La": "O at 2.28, O at 2.37, O at 2.38, O at 2.42, O at 2.48, O at 2.52, O at 2.54, O at 2.86 Å", "atoms_with_most_spin": [{"atom": "O36", "spin": 0.7, "from_the_added_atom_angstrom": 3.5, "bonds": "Hf at 2.09, Hf at 2.12 Å"}, {"atom": "O52", "spin": 0.21, "from_the_added_atom_angstrom": 2.4, "bonds": "Si at 1.58, La at 2.37 Å"}], "other_minima": [{"uncorrected_energy_over_this_in_hse06_ev": 0.07, "unpaired_electrons": 1}, {"uncorrected_energy_over_this_in_hse06_ev": 0.27, "unpaired_electrons": 1}], "unpaired_electrons_tried_in_either_method": [1], "starts": {"HSE06": 5, "r²SCAN": 10}, "largest_force_ev_per_angstrom": 0.039, "relaxed_positions_of_atoms_that_moved_over_0.15_angstrom": {"Hf4": [5.49, 0.76, 3.98], "Hf14": [5.85, 2.41, 0.66], "O18": [7.39, 10.54, 6.78], "O19": [0.6, 1.21, 8.56], "O21": [1.32, 6.92, 9.6], "O25": [3.5, 11.08, 4.06], "O26": [9.88, 3.65, 10.18], "O33": [5.87, 0.79, 1.94], "O34": [2.96, 0.49, 7.77], "O35": [2.25, 9.18, 2.74], "O38": [7.67, 3.18, 0.34], "O41": [7.58, 4.79, 9.0], "O46": [6.6, 10.12, 9.79], "O47": [8.05, 12.02, 11.1], "O52": [5.55, 0.84, 8.35], "O54": [9.71, 10.14, 8.72], "O60": [8.19, 2.35, 8.98], "O64": [10.26, 0.68, 9.88], "O67": [9.86, 0.74, 7.37], "O74": [0.64, 10.55, 4.23], "O82": [2.65, 2.93, 8.7], "Si97": [4.49, 0.07, 7.47], "Si99": [2.19, 10.13, 4.03], "Si104": [8.25, 3.62, 9.92]}}, {"charge": "−1", "unpaired_electrons": 0, "lowest_of_the_charges_tried_at_fermi_levels": "above 1.14 eV", "formation_energy_in_r2scan_ev": 3.2, "correction_included_in_hse06_ev": 0.11, "bonds_of_the_added_La": "O at 2.26, O at 2.28, O at 2.39, O at 2.47, O at 2.51, O at 2.55, O at 2.59, O at 2.95 Å", "other_minima": [{"uncorrected_energy_over_this_in_hse06_ev": 0.24, "unpaired_electrons": 0}], "unpaired_electrons_tried_in_either_method": [0], "starts": {"HSE06": 2, "r²SCAN": 9}, "largest_force_ev_per_angstrom": 0.015, "relaxed_positions_of_atoms_that_moved_over_0.15_angstrom": {"Hf2": [4.58, 9.99, 5.28], "Hf4": [5.8, 1.07, 4.22], "Hf8": [5.26, 6.31, 5.75], "Hf11": [10.39, 2.43, 8.44], "Hf12": [6.4, 10.9, 0.34], "Hf14": [5.99, 2.46, 0.88], "Hf16": [7.89, 4.77, 6.84], "Hf17": [9.38, 2.05, 5.29], "O18": [7.35, 10.45, 6.77], "O20": [11.65, 3.7, 7.6], "O25": [3.2, 10.93, 3.99], "O26": [9.97, 3.68, 10.18], "O27": [8.9, 8.29, 10.25], "O28": [9.96, 1.26, 1.22], "O33": [6.45, 1.31, 2.41], "O34": [3.0, 0.46, 7.83], "O36": [5.24, 0.89, 11.1], "O38": [7.83, 3.23, 0.42], "O41": [7.65, 4.82, 9.06], "O42": [5.62, 8.35, 6.12], "O44": [7.85, 3.79, 4.96], "O46": [6.5, 10.2, 9.58], "O51": [5.06, 3.49, 10.06], "O52": [5.64, 0.94, 7.99], "O54": [9.7, 10.18, 8.59], "O57": [9.16, 3.19, 6.92], "O59": [4.71, 8.56, 3.78], "O60": [8.26, 2.36, 9.04], "O61": [5.8, 5.07, 7.27], "O63": [4.64, 2.64, 4.27], "O64": [10.32, 0.65, 9.77], "O67": [9.88, 0.89, 7.19], "O70": [7.2, 4.94, 2.58], "O74": [0.47, 10.18, 4.14], "O79": [6.26, 10.69, 4.11], "O82": [2.72, 2.87, 8.83], "O86": [7.55, 0.96, 5.13], "O88": [4.59, 0.24, 5.69], "O89": [3.56, 6.83, 6.66], "Si92": [3.45, 3.58, 10.04], "Si97": [4.49, 0.12, 7.33], "Si99": [2.04, 9.84, 3.97], "Si104": [8.33, 3.65, 9.97], "Si106": [8.36, 4.49, 3.6], "La108": [7.89, 12.03, 8.48]}}]}